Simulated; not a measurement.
{"formula": "Cu2CdGeSeS3", "space_group": "Cm", "property": "point defect", "of": {"defect": "Fe on Cu's site"}, "method": {"name": "HSE06 supercell at one k-point, with the atoms held where r²SCAN left them after a search in PBEsol, and corrected for its size", "program": "VASP 6.6.1, with our DFT code for the band gap and the permittivities, and pydefect 0.10.1 for the correction", "known_error": "Twelve levels of V to Ni in five semiconductors, none an oxide or halide, lay 0.2 eV too near the valence band on average and up to 0.75."}, "notes": ["Charges from +3 to −1 were calculated, in a supercell of 48 atoms whose images lie 10.3 Å apart. There, at one mean-value k-point, away from Γ, VASP relaxed 25 defect structures with PBEsol, and then, with r²SCAN, the best at each charge that the defect held. A relaxation stops, often at its first step in the second functional, once it is predicted to gain under 4 meV more in the first or 8 meV in the second, and that gain is counted. One that runs out of steps may have up to 50 meV left. The size correction (after Kumagai and Oba) uses a static permittivity of 11.4 to 11.7 by axis.", "Where Fe has a partly filled d or f shell, its levels are less sure, since its structures and spins come from semilocal functionals, and a hybrid too can misplace such a shell.", "Only the nearest neighbours are listed, so longer bonds may be left out.", "The remaining notes are on the crystal's structure and ground state.", "r²SCAN puts Cu's and Ag's filled d levels too high, so such a compound's gap is typically 0.6 to 1.1 eV too narrow, and can close."], "structure": {"cell": {"a": 7.872, "b": 7.862, "c": 6.581, "beta": 126.17}, "sites": [["Cu", "4b", 0, 0.2353, 0], ["Cd", "2a", 0.4909, 0, 0.4775], ["Ge", "2a", 0.9838, 0, 0.4829], ["Se", "2a", 0.3571, 0, 0.762], ["S", "2a", 0.8914, 0, 0.7488], ["S", "4b", 0.3561, 0.2743, 0.2184]], "relaxed_in": "r²SCAN", "starting_structure": "a calculated one from the Open Quantum Materials Database"}, "values": {"host_band_gap_eV": 1.41, "stable_charges": [1, 0], "transition_levels": [{"charges": "+1/0", "above_valence_band_eV": 1.34, "below_conduction_band_eV": 0.07}]}, "ground_state": {"method": "r²SCAN", "program": "our DFT code", "energy_above_hull_meV_per_atom": 14, "magnetic_order": "none"}, "notes_on_the_results": {"notes": ["VASP then ran HSE06 on three of the defect's structures and on the perfect cell, with the atoms held. Those are the states that were stable in r²SCAN or might become so, with any other spin that lay lowest in PBEsol but that neither of the two could hold, and the hybrid hasn't tested any other charge. The valence-band top is the perfect cell's highest level, moved by r²SCAN's step from its k-point to the true top, and the gap of 1.4 eV is HSE06's by our DFT code.", "As the Fermi level rises through the gap, the defect's charge goes from +1 to 0. (+1/0) lies 1.34 eV above the valence-band top and 0.07 eV below the conduction-band bottom. No negative state was found to be stable in the gap.", "Counting from the valence-band top, the study from r²SCAN's energies, in the same gap, has (+1/0) at 1.10 eV.", "At a charge of +1, with four unpaired electrons and 94% of the atoms' spin on one Fe, it has 3 S at 2.32 Å and 1 Se at 2.45 Å, where Cu had 3 S at 2.29 Å and 1 Se at 2.44 Å. At a charge of 0, with three unpaired electrons and 97% of the atoms' spin on one Fe, it has 3 S at 2.30 Å and 1 Se at 2.44 Å, where Cu had 3 S at 2.29 Å and 1 Se at 2.44 Å.", "In HSE06 some of the charge is in a band at a charge of +3, so that state is left out."]}, "run_times": {"this_property": ["Our DFT code, r²SCAN single point (8 atoms, 60 k-points): 10 s on 4 vCPUs (Intel Xeon 6975P-C).", "Our DFT code, HSE06 single point with band energies (8 atoms, 100 k-points, bands at 2 k-points): 41 s on 16 vCPUs (AMD EPYC).", "Our DFT code, r²SCAN single point with band energies (8 atoms, 128 k-points, bands at 4 k-points): 9 s on 4 vCPUs (AMD EPYC).", "Our DFT code, r²SCAN DFPT Γ-point phonons, permittivity and Born charges with their ground state (8 atoms, 245 k-points, further k-points of its own for the field's response): 5.5 min on 4 vCPUs (AMD EPYC 9R45).", "pydefect, finite-size charge corrections, 28 runs: 2 to 3 s each on 4 vCPUs, summing to 58 s.", "Its runs, timed or not, include those on the perfect crystal, and the semilocal search for the defect's structures."]}}